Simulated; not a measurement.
{"formula": "LiSO3Cl", "space_group": "C2/m", "property": "lattice thermal conductivity", "of": {"temperature_K": 600}, "method": {"name": "the phonons' Boltzmann equation with three-phonon, four-phonon and isotope scattering, and wave-like tunnelling between branches, on forces from r²SCAN+rVV10", "program": "The DFT code, phono3py 4.13 and FourPhonon 1.3, with our own scripts for the force constants", "known_error": "In our tests near 300 K, some in PBEsol, crystals that were too anharmonic for this method or had imaginary modes came out at 0.3 to 4 times the measured value."}, "notes": ["The crystal is taken as perfectly ordered, and any mixing of its elements on one kind of site, as in a solid solution, would usually lower the conductivity, and greatly if their masses differ widely.", "An element's sites are numbered in the order in which the structure lists them.", "Wavevectors q are in the reciprocal axes of the conventional cell.", "The remaining notes are on the crystal's structure and ground state.", "The gap in r²SCAN+rVV10 is typically 20 to 30% too narrow, by our tests."], "caution": "Some of these results are doubtful; see the notes after them.", "values": {"conductivity_W_per_m_K": null}, "structure": {"cell": {"a": 8.715, "b": 7.554, "c": 5.845, "beta": 93.71}, "sites": [["Li", "4g", 0, 0.1918, 0], ["S", "4i", 0.2942, 0, 0.2192], ["Cl", "4i", 0.283, 0, 0.567], ["O", "4i", 0.1325, 0, 0.1334], ["O", "8j", 0.1271, 0.3384, 0.8309]], "relaxed_in": "r²SCAN+rVV10", "starting_structure": "a calculated one, made by putting other elements into a structure from the Materials Project or the Crystallography Open Database and relaxing it with the learned potential PET-OMat"}, "ground_state": {"method": "r²SCAN+rVV10", "program": "dft", "energy_above_hull_meV_per_atom": 0, "magnetic_order": "none"}, "notes_on_the_results": {"notes": ["The conductivity isn't settled, since at 600 K the calculated widths of its phonons are on average 42.3% of their frequencies, counting none as over 100%, and we trust this perturbation theory only up to 8%. Without four-phonon scattering, whose calculated rates are unsure once they are so high, the mean width would be 11.1%. The fitted force constants give no imaginary phonon.", "Much of the heat would pass by tunnelling between modes, which this method overestimates in a crystal of weakly bound layers, chains or molecules. The solution itself came to 1.32 W/(m K), as a mean over directions. That and the figures below may be far off, and count as no values. In our tests, crystals that were too anharmonic mostly came out at 0.4 to 0.9 times their measured conductivities, but CuI at 4 times. The force constants were fitted to the forces in 118 randomly displaced supercells, with Born charges found by perturbation theory with r²SCAN.", "By direction, the solution came to 1.47 W/(m K) along a, 1.65 along b and 0.86 along c. The lowest isn't settled, since much of it is tunnelling between modes, which this method overestimates across weakly bound layers or chains.", "The heat capacity is 2.26 MJ/(m³ K). In displacements as large as classical thermal motion's, the cubic forces are 21% of the harmonic ones. The strongest bonds set that figure, which says little of a loosely held atom. Over all the modes, most of which carry little heat, the phonons' widths are on average 42.3% of their frequencies, and would be 11.1% without four-phonon scattering. Four-phonon collisions make 59% of the scattering of those that carry the heat.", "Half of the heat is carried by phonons below 318 cm⁻¹, and nine tenths below 624, in a spectrum that reaches 1367 and whose widest gap runs from 654 to 1069. Half is carried by free paths of over 0.21 nm, in modes that hold 7.3% of the heat capacity. Half is carried by phonons that are faster than 1.6 km/s, and half by those that live longer than 0.14 ps. These medians follow whichever modes still carry the heat, so more scattering can raise them.", "By frequency, in steps of 100 cm⁻¹ from zero, the shares of the heat are 34, 5, 5, 16, 12, 5 and 19%, with 2% above 700. By branch, counted from the lowest at each wavevector, the first 6 carry 12, 13, 3, 3, 1 and 1%, and the other 30 together 68%.", "These are the 8 modes with the largest shares of the heat on this mesh of 630 wavevectors, each with its number of equivalent wavevectors, its frequency, speed and lifetime, and their joint share: branch 2 at q = (1/5, 1/7, −1/9), ×4, 22 cm⁻¹, 2.9 km/s, 0.76 ps, 1.4%; branch 2 at q = (0, 0, 1/9), ×2, 17 cm⁻¹, 2.9 km/s, 1.2 ps, 1.3%; branch 30 at q = (0, 1/7, 1/9), ×4, 631 cm⁻¹, 6.1 km/s, 0.24 ps, 1.2%; branch 2 at q = (1/5, 0, −1/9), ×2, 20 cm⁻¹, 3.0 km/s, 0.93 ps, 1.1%; branch 30 at q = (1/5, 0, −1/9), ×2, 626 cm⁻¹, 7.0 km/s, 0.29 ps, 1.0%; branch 2 at q = (1/5, 0, 0), ×2, 19 cm⁻¹, 2.7 km/s, 0.70 ps, 0.8%; branch 1 at q = (1/5, 1/7, 0), ×4, 17 cm⁻¹, 1.9 km/s, 0.88 ps, 0.8%; branch 30 at q = (1/5, 1/7, −1/9), ×4, 623 cm⁻¹, 5.1 km/s, 0.20 ps, 0.7%. The modes nearest Γ also stand for the longer waves that the mesh misses, so their shares, and those of the lowest frequencies, depend on the mesh. The four-phonon rates are sampled at random, so the lifetime and share of a mode that is scattered mostly that way can be far off.", "It would be 24% higher without four-phonon scattering, the same with one isotope of each element, and the same by relaxation times, which treat every collision as resisting the flow. Tunnelling between modes gives 93% of it, or 1.2 W/(m K), which is left out of the shares of the heat above. In grains of 100 nm, whose walls scatter every phonon, it is 1.32 W/(m K), or 100% as much. That includes 1.2 W/(m K) of tunnelling, which was calculated again with the walls' scattering added to the modes' widths. Of the heat in those grains, tunnelling aside, half is carried below 318 cm⁻¹ and nine tenths below 624, and the lowest three branches carry 27%. Tunnelling isn't calculated again for the mean values without four-phonon scattering and with one isotope of each element, but is held at 1.2 W/(m K).", "By the fitted force constants, the lowest optical mode at Γ is 26 cm⁻¹, with 52% of its kinetic energy on Cl and 45% on O (45% on O2); and the lowest mode of the waves that double the cell, at q = (1/2, 1/2, 1/2), is 25 cm⁻¹, with 43% of its kinetic energy on Cl, 33% on O (21% on O2 and 11% on O1) and 20% on S. Under 40 cm⁻¹ the fit can be off by tens of cm⁻¹, and can hide a weak instability. A mode can be low because its atoms are heavy, so these shares needn't show which atom is held most loosely.", "At 600 K its phonons are strongly damped. Heat then also shifts their frequencies, which is left out, and can change the value by a third or more. The widths and the four-phonon share may be too high, and the conductivity too low, since the crystal has stiff bonds, with phonons up to 1367 cm⁻¹, and where such bonds swing, as in a molecular ion, this method can overstate four-phonon scattering.", "In its harmonic spectrum, by frozen waves, a mode at Γ or on the zone's boundary is too soft, beside the calculation's noise, to be sure of its frequency or that it's real.", "The remaining notes are on the crystal's structure and ground state.", "The crystal's relaxation moved far from the starting structure."]}, "run_times": {"this_property": ["Drawing of randomly displaced supercells: 3 s on 4 vCPUs (Intel Xeon).", "r²SCAN+rVV10 single point, 30 runs: from 12 s (36 atoms, 6 k-points) to 23 s (48 atoms, 4 k-points) on 4 vCPUs (Intel Xeon), summing to 8.3 min.", "r²SCAN+rVV10 single point, 92 runs: from 4 s (36 atoms, 9 k-points) to 24 s (60 atoms, 2×2×2 k-mesh) on 16 vCPUs, summing to 17 min.", "r²SCAN DFPT permittivity and Born charges with their ground state (12 atoms, 48 k-points, further k-points of its own for the field's response): 20 s on 16 vCPUs (Intel Xeon).", "phono3py and FourPhonon, phonon Boltzmann transport with three-phonon scattering and randomly sampled four-phonon processes, after a fit of force constants to given forces (12 atoms, 630 three-phonon q-points): 4.9 min on 16 vCPUs (AMD EPYC).", "Together these used 6.4 vCPU-hours."]}}